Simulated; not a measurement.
{"formula": "Yb3Pd4Ge4", "space_group": "Immm", "property": "Bader charges", "method": {"name": "r²SCAN, with Bader's analysis of the density", "program": "our DFT code", "known_error": "In our tests on over 100 crystals, our DFT code's and VASP's mean charges of an element differed by 0.01 e in the median, and by about 0.3 e at most, in perchlorates, where our DFT code's match a calculation with all the electrons."}, "notes": ["Sites are numbered by element in the order of the structure's list, and are given only where an element's atoms differ by 0.05 e or more.", "A Bader charge is not an oxidation state: in a salt it's usually smaller, and in an alloy it also counts how the atoms share the space.", "Our own script averages the atoms' charges, and gives any maximum of the density on a bond between two like atoms of a non-metal or metalloid to those atoms.", "Electrons between the atoms, as in an electride, count as an atom's unless the density has a maximum there.", "The values leave out spin–orbit coupling.", "The remaining notes are on the crystal's structure and ground state.", "r²SCAN binds trivalent Yb too weakly, by about 0.6 eV for each Yb atom beyond its usual error, and divalent YbCl₂ by 0.4, in our tests against measurement. It also puts Yb's filled 4f levels too high, which narrows the gap of a compound of divalent Yb or closes it."], "caution": "The crystal's structure or ground state is in some doubt; see the notes after the results.", "values": {"mean_charges_e": {"Yb": 1.47, "Pd": -0.64, "Ge": -0.46}, "charges_of_unlike_sites_e": {"Ge1": -0.84, "Ge2": -0.08}, "mean_basin_volumes_Å3": {"Yb": 15.5, "Pd": 19.7, "Ge": 19.7}}, "structure": {"cell": {"a": 4.162, "b": 7.106, "c": 13.782}, "sites": [["Yb", "2a", 0, 0, 0], ["Yb", "4j", 0.5, 0, 0.3752], ["Pd", "8l", 0, 0.3015, 0.3247], ["Ge", "4h", 0, 0.1814, 0.5], ["Ge", "4i", 0, 0, 0.2208]], "relaxed_in": "r²SCAN", "starting_structure": "a calculated one from the Materials Project"}, "ground_state": {"method": "r²SCAN", "program": "our DFT code", "energy_above_hull_meV_per_atom": 7, "magnetic_order": "ferromagnetic", "kind_of_order_is_decided_in_this_method": false}, "repeats": [{"of": "Bader's analysis", "report": ["The program critic2 divided VASP's r²SCAN density of our DFT code's structure among the atoms by Bader's method.", "Bader charges, in e, as each element's mean: Yb +1.46, Pd −0.66 and Ge −0.43.", "Where an element's atoms differ, their charges by site are: Ge1 −0.82 and Ge2 −0.05."]}], "notes_on_the_results": {"notes": ["The remaining notes are on the crystal's structure and ground state.", "The magnetic order is undecided, since the lowest states are too close to rank with confidence. DFT often gives a metal weak moments that the real one lacks, so this one's may not be real."]}, "run_times": {"this_property": ["Our DFT code, r²SCAN single point with Bader charges (11 atoms, 480 k-points, spin-polarised): 8.9 min on 16 vCPUs (AMD EPYC)."]}}